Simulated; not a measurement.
{"formula": "Pt4B", "space_group": "Ccce", "property": "orbital make-up of the electronic states", "method": {"name": "r²SCAN, with Löwdin's projections of the states", "program": "our DFT code", "known_error": "In our tests on 61 crystals, our DFT code and VASP agreed within 0.05 eV on a centre and 1 point on a share nine times in ten, but another choice of orbitals often changes a share by 10 to 60% of itself, and typically moves a centre by 0.1 eV, or by 0.3 for an early metal's d and 0.7 for a metal's p."}, "notes": ["Our DFT code projects the states on free atoms' orbitals, made orthogonal by Löwdin's method, and our own script averages over energy, so counts and shares are approximate.", "A shell's centre is the mean energy of the middle 80% of its filled states, over all its element's atoms, and its marks are the means around their 10% and 90% points. Its count includes its share of the bonds, so a formally empty shell has one too.", "Energies are from the Fermi level, and states are counted down to −12 eV, or −17 for B 2p. A shell may have gaps between its marks, so its centre is a mean and needn't be a level. Weight in a distant band can pull a mark far out, and the centre too.", "Densities of states are of both spins, and are converged to about 5%, except beside narrow peaks and in dips. Those at the Fermi level are averaged over about 0.1 eV, so beside a steep edge they take in its tail.", "The rest of the states lies in shells that aren't named, such as most elements' outer s, or in no orbital, as between the atoms. Most metals' empty p shells aren't projected on, so their neighbours' counts and shares take in part of that weight.", "These states are calculated without spin–orbit coupling, which would split Pt 5d."], "values": {"filled_shells": {"Pt 5d": {"electrons_per_atom": 8.9, "centre_eV": -3.36, "lower_mark_eV": -6.2, "upper_mark_eV": -0.8}, "B 2p": {"electrons_per_atom": 2.4, "centre_eV": -5.8, "lower_mark_eV": -7.5, "upper_mark_eV": -2.6}}, "states_at_the_fermi_level_per_eV_per_atom": 0.41, "mean_states_per_eV_per_atom_in_ranges_from_the_fermi_level": {"−1.5 to 0 eV": 0.95, "−0.3 to 0 eV": 0.76, "0 to 0.3 eV": 0.35, "0 to 1.5 eV": 0.33}, "shares_at_the_fermi_level_percent": {"Pt 5d": 81, "B 2p": 4, "the rest": 15}, "states_at_the_fermi_level_per_eV_per_atom_of_its_element": {"Pt 5d": 0.41, "B 2p": 0.08}}, "structure": {"origin_choice": 2, "cell": {"a": 5.532, "b": 10.147, "c": 5.092}, "sites": [["Pt", "16i", 0.1285, 0.1193, 0.514], ["B", "4a", 0, 0.25, 0.25]], "relaxed_in": "r²SCAN", "starting_structure": "a calculated one from the Alexandria database"}, "ground_state": {"method": "r²SCAN", "program": "our DFT code", "energy_above_hull_meV_per_atom": 82, "magnetic_order": "none"}, "notes_on_the_results": {"notes": ["Within 1.5 eV of the Fermi level the density of states, per eV and atom and averaged over about 0.1 eV, is highest (1.29) at −0.40 eV. Within 1.5 eV of the Fermi level it is lowest (0.28) at +1.40 eV.", "The remaining notes are on the crystal's structure and ground state.", "Another structure of this formula, one from our own calculations in space group Pmma, lies 65 meV per atom below the crystal."]}, "run_times": {"this_property": ["Our DFT code, r²SCAN single point with density of states (10 atoms, 7×7×7 k-mesh, 2,548-point k-mesh for the density of states): 31 s on 16 vCPUs (Intel Xeon)."]}}